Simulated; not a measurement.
{"formula": "ScTiS", "space_group": "P4/nmm", "property": "relaxed structure and formation energy", "method": {"name": "r²SCAN", "program": "dft", "known_error": "On compounds other than oxides and halides in our tests, it missed measured formation enthalpies by 0.06 eV per atom and volumes by 1.6% on average. Its competing phases and elements may have used any of our builds. Put on one zero, their energies agreed within 0.13 meV per atom in nine of ten, but about one magnetic run in fifty ended in another state."}, "notes": ["A learned potential took the relaxation's first steps, and DFT finished it. No distortion of lower symmetry was looked for, except any that an order of spins or orbitals brings, so the crystal may be unstable against one.", "The hull is built from a list of measured and predicted phases of these elements, in the same method. Most of those were relaxed by a learned potential and then loosely by DFT, which in a few left the potential's cell as it was.", "In our tests the cohesive energies of 22 transition metals missed by 0.4 eV per atom on average, and a compound carries its elements' errors in proportion.", "The states at the Fermi level are averaged over about 0.1 eV.", "The formation energy is relative to hcp Sc (ferromagnetic in r²SCAN, unlike the real metal; the moments lower that metal by about 40 meV per Sc atom), ω-Ti (lower in r²SCAN than its usual form) and orthorhombic S₈.", "Our list of phases has no other structure of this formula, so none was compared.", "r²SCAN can give a metal moments that are too large, or that the real one lacks, and can choose the wrong order."], "structure": {"origin_choice": 2, "cell": {"a": 3.61, "c": 8.364}, "sites": [["Sc", "2c", 0.25, 0.25, 0.1922], ["Ti", "2c", 0.25, 0.25, 0.5641], ["S", "2c", 0.25, 0.25, 0.8622]], "relaxed_in": "r²SCAN", "before_relaxation": {"source": "a calculated one from the Alexandria database", "space_group": "P4/nmm", "origin_choice": 2, "cell": {"a": 3.61, "c": 8.338}, "sites": [["Sc", "2c", 0.25, 0.25, 0.1907], ["Ti", "2c", 0.25, 0.25, 0.5618], ["S", "2c", 0.25, 0.25, 0.8617]]}}, "values": {"formation_energy_eV_per_atom": -1.358, "energy_above_hull_meV_per_atom": 57, "cohesive_energy_eV_per_atom": 5.25, "band_gap_eV": 0.0, "states_at_fermi_level_per_eV_per_atom": 0.22, "unenhanced_sommerfeld_coefficient_mJ_per_K2_per_mol_of_atoms": 0.51, "density_g_per_cm3": 3.8, "volume_Å3_per_atom": 18.17, "magnetic_order": "antiferromagnetic", "kind_of_order_is_decided_in_this_method": true, "net_moment_μB_per_formula_unit": 0.0, "dimensions_of_bonding": 3, "is_polar": false, "nearest_neighbours_Å": {"Ti–S": 2.49, "Sc–S": 2.59}, "neighbours": {"Sc": "5 S (4 at 2.59 and 1 at 2.76 Å), 5 Ti (1 at 3.11 and 4 at 3.27 Å) and 4 Sc at 3.61 Å", "Ti": "1 S at 2.49 Å, 4 Ti at 2.77 Å and 5 Sc (1 at 3.11 and 4 at 3.27 Å)", "S": "1 Ti at 2.49 Å and 5 Sc (4 at 2.59 and 1 at 2.76 Å) [STiSc₅ octahedron, angles 80 to 100°]"}, "lowest_mixture_of_other_formulas": [{"formula": "ScS", "space_group": "P6_3/mmc", "share_of_atoms": 0.667, "formation_energy_eV_per_atom": -2.123, "structure_is_by_analogy": true}, {"formula": "Ti", "share_of_atoms": 0.333}], "energy_above_that_mixture_meV_per_atom": 57}, "notes_on_the_results": {"notes": ["Through its 5 S, Sc shares edges with 8 Sc, and corners with 4 Sc (Sc–S–Sc 160°). That count leaves out Ti.", "It has no gap, as the valence and conduction bands overlap, by at least 0.57 eV."]}, "run_times": {"relaxation_and_ground_state": ["The learned potential PET-MAD, first guess at the structure, which DFT may not use (6 atoms): 12 s on 4 vCPUs (AMD EPYC).", "r²SCAN single point, 8 runs: from 6 s (6 atoms, 384 k-points, light settings) to 24 s (12 atoms, 256 k-points, spin-polarised, light settings) on 4 vCPUs (AMD EPYC), summing to 1.8 min.", "r²SCAN single point, 6 runs (spin-polarised): from 7 s (12 atoms, 192 k-points, light settings) to 20 s (24 atoms, 128 k-points, light settings) on 16 vCPUs, summing to 79 s.", "r²SCAN relaxation, 4 runs (spin-polarised, 5 steps): from 11 s (6 atoms, 384 k-points) to 19 s (12 atoms, 200 k-points) on 16 vCPUs, summing to 60 s.", "r²SCAN single point with band energies, 3 runs (12 atoms, 392 k-points, spin-polarised): from 13 s (bands at 18 k-points) to 20 s (bands at 205 k-points) on 16 vCPUs (AMD EPYC), summing to 46 s.", "Together these used 57 vCPU-minutes."]}}